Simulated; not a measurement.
{"formula": "LaInO3", "space_group": "Pnma", "property": "the gap in a hybrid made for molecules, with unscreened exchange at long range", "method": {"name": "a long-range corrected hybrid, starting from the crystal as relaxed in r²SCAN", "program": "dft", "settings": {"hybrid": "CAM-B3LYP"}, "run_in": "CAM-B3LYP", "as_run": ["The DFT code calculated the crystal as relaxed in r²SCAN, with no atom moved, in CAM-B3LYP, which has 19% exact exchange at short range and 65% at long range, with parameters fitted to molecules."], "in_general": "CAM-B3LYP (Yanai et al., 2004) and LC-ωPBE (Vydrov and Scuseria, 2006) lack a crystal's screening. Spin–orbit coupling and zero-point motion are left out. Allowing for those, in our tests CAM-B3LYP's gaps were 1 to 3 eV too wide in semiconductors and main-group oxides, and LC-ωPBE's 4 to 5, reaching 5 and 7 with partly filled d shells. CAM-B3LYP was within about 1 eV in alkali halides and alkaline-earth fluorides. The DFT code gives the levels and the moments. Our own scripts find the band edges, taking levels between the k-mesh's points from a like hybrid of shorter range."}, "notes": ["The DFT code calculated the crystal as relaxed in r²SCAN, with no atom moved, in CAM-B3LYP, which has 19% exact exchange at short range and 65% at long range, with parameters fitted to molecules."], "structure": {"cell": {"a": 5.95, "b": 8.251, "c": 5.735}, "sites": [["La", "4c", 0.0533, 0.25, 0.4845], ["In", "4a", 0, 0, 0], ["O", "4c", 0.4552, 0.25, 0.6129], ["O", "8d", 0.1983, 0.5597, 0.696]], "relaxed_in": "r²SCAN", "starting_structure": "a measured one from the Crystallography Open Database"}, "values": {"band_gap_by_CAM-B3LYP_in_eV": 7.33}, "notes_on_the_results": {"notes": ["Band gap (CAM-B3LYP): 7.33 eV, direct, at Γ. r²SCAN's own gap is 3.50 eV, and direct."]}, "run_times": {"this_calculation": ["CAM-B3LYP single point (20 atoms, 24 k-points): 94 s on 16 vCPUs (AMD EPYC).", "The DFT code, double-range-separated hybrid single point with band energies (20 atoms, 24 k-points, bands at 5 k-points): 2.1 min on 16 vCPUs (Intel Xeon).", "Together these used 59 vCPU-minutes."]}}